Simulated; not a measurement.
{"formula": "MnHf8Te6", "space_group": "Pmmn", "property": "magnetic ground state among collinear orders", "method": {"name": "r²SCAN+rVV10", "program": "dft", "known_error": "On metals of V to Ni other than oxides and halides in our tests, it told rightly whether a magnet has a net moment or is an antiferromagnet in 82 of 96, made strong magnets' net moments 14% too large on average, and gave moments to 13 of 22 that have no magnetic order. Its competing phases and elements may have used any of our builds. Put on one zero, their energies agreed within 0.13 meV per atom in nine of ten, but about one magnetic run in fifty ended in another state."}, "notes": ["The moments are spins alone, and a site's is that within a sphere whose radius is about 0.4 of its atom's shortest bond.", "A label such as Hf2 counts that element's sites, in the structure's order.", "The values with spin–orbit coupling rest on a further run, with no atom moved and the spins started along c. All the others leave it out.", "Plain r²SCAN's moments in the antiferromagnetic metals that we tested were about right where the measured ones are large, but 1 to 2 μB too high where those are about 2 μB or less. Plain r²SCAN also gives moments, small or large, to many metals that have no magnetic order."], "caution": "Some of these results are doubtful; see the notes after them.", "structure": {"origin_choice": 2, "cell": {"a": 3.778, "b": 25.784, "c": 7.628}, "sites": [["Mn", "2a", 0.25, 0.25, 0.1672], ["Hf", "2a", 0.25, 0.25, 0.5464], ["Hf", "2b", 0.25, 0.75, 0.0782], ["Hf", "4e", 0.25, 0.1513, 0.9449], ["Hf", "4e", 0.25, 0.5519, 0.9419], ["Hf", "4e", 0.25, 0.682, 0.7355], ["Te", "4e", 0.25, 0.0477, 0.7784], ["Te", "4e", 0.25, 0.0938, 0.2985], ["Te", "4e", 0.25, 0.6685, 0.3517]], "relaxed_in": "r²SCAN+rVV10", "starting_structure": "a calculated one from the Materials Project"}, "values": {"magnetic_order": "antiferromagnetic", "kind_of_order_is_decided_in_this_method": false, "net_moment_μB_per_formula_unit": 0.0, "site_moments_μB": {"Mn": [2.83, -2.83], "Hf2": [0.07, -0.07], "Hf3": [0.03, -0.03], "Hf4": [0.05, -0.05, 0.02, -0.02], "Hf5": [0.1, -0.1]}, "with_spin_orbit": {"sizes_of_spin_moments_μB": {"Mn": 2.81}}, "without_it_on_the_same_k_points": {"sizes_of_spin_moments_μB": {"Mn": 2.81}}, "list_of_orders": [{"order": "the ground state's order (spins opposed in none of the Mn–Mn pairs at 3.78 Å, none at 7.63 Å and half at 13.28 Å)", "energy_meV_per_magnetic_atom": -7.0}, {"order": "spins opposed in none of the Mn–Mn pairs at 3.78 Å, none at 7.63 Å and all at 13.28 Å", "energy_meV_per_magnetic_atom": -0.1}, {"order": "parallel spins", "energy_meV_per_magnetic_atom": 0}, {"order": "spins opposed in none of the Mn–Mn pairs at 3.78 Å, all at 7.63 Å and half at 13.28 Å", "energy_meV_per_magnetic_atom": 5.0}, {"order": "spins opposed in all of the Mn–Mn pairs at 3.78 Å, all at 7.63 Å and half at 13.28 Å", "energy_meV_per_magnetic_atom": 78}]}, "ground_state": {"method": "r²SCAN+rVV10", "program": "dft", "energy_above_hull_meV_per_atom": 12}, "notes_on_the_results": {"notes": ["By their coarse meshes of k-points, the list's energies can be several meV off.", "The magnetic order is undecided, since the lowest states are too close to rank with confidence. One of them has a net moment of 2.6 μB per formula unit, and the values are for another. Spins are parallel out to 11.33 Å, and opposed in half of the Mn–Mn pairs at 13.28 Å and in none at 13.66 Å. The spins form (010) layers 12.9 Å apart, two up and two down.", "This is the lowest state found from ten collinear starts. The list's distances and energies, per Mn, are from rougher runs with fewer k-points, on the structure relaxed from parallel spins. With the full k-points, and relaxed only where that promised a gain, this state lies 3.6 meV per Mn below parallel spins. Relaxing this order promised next to no gain, so its structure is the one to which the parallel start relaxed. The list leaves out further states, from +5.1 up."]}}